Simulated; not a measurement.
{"formula": "CaMgZnF6", "space_group": "P-31c", "property": "Seebeck coefficient against doping and temperature", "of": {"carriers": "electrons"}, "method": {"name": "Boltzmann equation at a constant relaxation time, on HSE06's bands with spin–orbit coupling, as our own script fitted them to its levels and r²SCAN's", "program": "The DFT code and BoltzTraP2 26.3.1", "known_error": "In our only tests with gaps over 1 eV in r²SCAN, on three oxides and TiCoSb, whose gaps reach 2.2 eV, it fell short of all 14 measured coefficients, typically by a third. Our checks add no k-points between the lines that a note describes, so a value can occasionally be off by several times what they show, above all where many bands cross near an edge, as in a supercell."}, "notes": ["Each mass is that of one parabolic band with as many electrons and the same conductivity or Seebeck coefficient.", "The values without an axis are for grains of all orientations side by side.", "While one sign of carrier conducts, the coefficient depends on how the relaxation time changes with energy, and not on its length. The second set of values has scattering in proportion to the density of states, which in doped crystals missed measurements by more, nearly always falling short, and sometimes had the wrong sign.", "The highest power factor is sought among the dopings of 10¹⁷ to 10²¹ per cm³ that give the coefficient the carriers' own sign, and leave the Fermi level within 0.5 eV of the gap.", "Doping only moves the Fermi level in the static crystal's bands, which is crude at 10²¹ per cm³. Phonon drag and polarons are left out, and whether the crystal can be so doped or so heated isn't calculated.", "The remaining notes are on the crystal's structure and ground state.", "The gap of a halide in r²SCAN is typically 25 to 35% too narrow, by our tests."], "structure": {"cell": {"a": 5.21, "c": 9.728}, "sites": [["Ca", "2b", 0, 0, 0], ["Mg", "2c", "1/3", "2/3", 0.25], ["Zn", "2d", "2/3", "1/3", 0.25], ["F", "12i", 0.0066, 0.3568, 0.1385]], "relaxed_in": "r²SCAN", "starting_structure": "a calculated one from the Alexandria database"}, "values": {"net_doping_per_cm3": [1e+18, 1e+19, 1e+20, 1e+21], "seebeck_coefficient_microvolt_per_K": {"300 K": [-417, -225, -75, null], "600 K": [-508, -312, -134, null], "900 K": [-561, -364, -178, null]}, "seebeck_coefficient_with_scattering_by_density_of_states_microvolt_per_K": {"300 K": [-373, -185, null, null], "600 K": [-461, -267, -98, null], "900 K": [-513, -317, -136, null]}, "seebeck_coefficient_by_axis_microvolt_per_K": {"a": {"300 K": [-417, -225, -75, null], "600 K": [-508, -312, -134, null], "900 K": [-561, -364, -178, null]}, "c": {"300 K": [null, null, null, null], "600 K": [-508, -312, -134, null], "900 K": [-561, -364, -178, null]}}, "conductivity_over_relaxation_time_1e18_per_ohm_m_s": {"300 K": [0.05, 0.5, 4.9, null], "600 K": [0.049, 0.49, 4.8, null], "900 K": [0.048, 0.48, 4.8, null]}, "conductivity_over_relaxation_time_by_axis_1e18_per_ohm_m_s": {"a": {"300 K": [0.051, 0.51, 5.0, null], "600 K": [0.05, 0.5, 4.9, null], "900 K": [0.049, 0.49, 4.9, null]}, "c": {"300 K": [null, null, 4.6, null], "600 K": [0.047, 0.47, 4.6, null], "900 K": [0.046, 0.46, 4.5, null]}}, "fermi_level_above_the_conduction_band_bottom_eV": {"300 K": [-0.06, 0.01, 0.13, null], "600 K": [-0.17, -0.05, 0.12, null], "900 K": [-0.31, -0.13, 0.09, null]}, "conductivity_mass_in_electron_masses": {"300 K": [0.56, 0.56, 0.58, null], "600 K": [0.57, 0.57, 0.58, null], "900 K": [0.58, 0.58, 0.59, null]}, "seebeck_mass_in_electron_masses": {"300 K": [0.55, 0.55, 0.56, null], "600 K": [0.56, 0.56, 0.56, null], "900 K": [0.56, 0.56, 0.57, null]}, "highest_power_factor_over_relaxation_time_1e10_W_per_m_K2_s": {"300 K": 3.1, "600 K": null, "900 K": 16}, "doping_at_that_power_factor_per_cm3": {"300 K": 4e+19, "600 K": null, "900 K": 2e+20}, "seebeck_coefficient_at_that_power_factor_microvolt_per_K": {"300 K": -128, "600 K": null, "900 K": -130}, "gap_of_these_bands_eV": 8.08}, "ground_state": {"method": "r²SCAN", "program": "dft", "energy_above_hull_meV_per_atom": 21, "magnetic_order": "none"}, "notes_on_the_results": {"notes": ["The bands are r²SCAN's, corrected by a fit to HSE06's own levels at 38 k-points. Near the edges the fit misses a point that is left out of it by about 1 meV, on average.", "The bands have a gap of 8.08 eV, against a gap of 6.35 eV in r²SCAN with spin–orbit coupling.", "Within 0.3 eV of their bottom, the conduction bands have minima at Γ (one valley).", "The sums count the calculated bands' states within 1.2 eV of the band edges, with BoltzTraP2's limit on the Fermi function's argument (fd._FD_XMAX) set to 60. For the second set, our script finds the mean squared velocity at each energy in bins of 0.005 meV, on up to eight randomly shifted k-meshes.", "BoltzTraP2 interpolated the bands from 150 k-points that symmetry leaves distinct, and misses further points near the edges by about 1 meV. The crystal's lattice planes lie up to 9.7 Å apart, so each k-point near a band edge was put on a line of 16 across the zone, at right angles to those planes. As a check, the sums were repeated with lines of half as many, and with a Fourier series that is smoother from one line to the next, each time with other random shifts. That changes the given tables of Seebeck coefficients and conductivities by 5% or less, with a coefficient's size taken as at least 86 μV/K and at most 500. Any that it changes by over 5%, or doesn't give, is null, as is an axis's coefficient wherever its conductivity is. So is any mass or power factor that rests on one, or itself changes by over 10%, or whose best doping isn't settled.", "A Seebeck coefficient is also null where the Fermi level would lie over 0.5 eV beyond the gap, which wasn't calculated."]}, "run_times": {"this_property": ["r²SCAN+SOC single point with band energies, 3 runs (18 atoms, 48 k-points): from 12 s (bands at 8 k-points) to 24 s (bands at 48 k-points) on 16 vCPUs (AMD EPYC), summing to 56 s.", "Gaussian-process model of a hybrid's correction to the bands, 3 runs: 2 s each on 4 vCPUs (AMD EPYC), summing to 6 s.", "HSE06+SOC single point with band energies, 4 runs (18 atoms, 32 k-points, light settings): from 1.8 min to 2.4 min (both of those: bands at 9 k-points) on 32 vCPUs (AMD EPYC), summing to 7.8 min.", "r²SCAN+SOC single point with band energies, 2 runs (18 atoms, 48 k-points, bands at 56 k-points): 61 to 62 s each on 16 vCPUs (Intel Xeon).", "BoltzTraP2, band interpolation and Boltzmann transport, 3 runs (18 atoms, 16 bands): from 26 s to 39 s (both of those: 150 irreducible k-points) on 4 vCPUs (AMD EPYC), summing to 92 s.", "BoltzTraP2, band interpolation and search for valleys (18 atoms, 16 bands, 44 irreducible k-points): 3 s on 4 vCPUs (AMD EPYC).", "Together these used 5.1 vCPU-hours."]}}